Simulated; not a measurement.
{"material": "amorphous Al₀.₉Y₀.₁O₁.₅ on GaN", "family": "amorphous insulators on GaN and silicon carbide", "design": {"channel": "GaN", "host": "Al", "guest": "Y", "share": 0.1, "nitrogen": 0}, "what": "one cell of amorphous Al₀.₉Y₀.₁O₁.₅", "formula": "Al43Y5O72", "method": "Quenched from the melt with the learned potential PET-MAD, which also gave the vibrations, and relaxed with its cell in r²SCAN (our DFT code). The gap with vibrations is from one snapshot, so its difference from the gap at rest is noisy. A gap is at Γ. It passes over one filled level for every 20 anions, and up to as many empty ones that are spread over fewer than ten atoms. Our DFT code is version 0.2.0, and VASP is version 6.6.1, in our patched build r10. PET-MAD gives forces in two ways, as the gradient of its energy and by a quicker direct prediction, which needn't agree with it. This cell was quenched with the gradient, and the glasses in the method's own check against measurements with the direct forces. The optical permittivity is from r²SCAN in VASP.", "check_against_measurements": {"summary": "Barriers for holes were compared with 18 photoemission values from three groups, mostly of simple oxides on GaN. A change of insulator within one group's values was 0.63 eV off, against 1.03 eV for predicting no change, but among the metal oxides alone it was hardly better than predicting no change. Barriers for electrons failed the same check (1.6 eV off, no better than no change), and oxynitrides, the interface's own dipole and the other properties are unchecked.", "properties": {"barrier for holes": {"bar": "missed, with an error in a change of 0.63 eV, where 0.5 was allowed and predicting no change gives 1.03", "least_change_taken_as_resolved": "0.65 eV"}}, "failed": {"barrier for electrons": "an error in a change of 1.63 eV, against a bar of 0.50 and 1.60 for predicting no change"}}, "known_limit": "Against 12 measured cases on GaN and SiC, ten of this method's conduction edges were within about 0.8 eV, as often high as low. MgO's was about 3 eV too low, and that of an oxide of Al and Ti 1.5 eV too high. So a change in the barrier for electrons between insulators was no better than predicting none.", "caveats": ["By our own rule, a cell is partly crystallised if its cations' strongest Bragg peak is over half a perfect crystal's. Glassy ones have 0.15 to 0.4 of it, and some lie between.", "The hybrid's gaps of these glasses can miss those of real films by about 2 eV either way. Silica's is 9.9 eV against a measured 8.9 (Afanas'ev and Stesmans, 2000), and MgO's barriers on GaN are 2.3 eV for holes and 0.1 for electrons, against a measured 1.2 and 2.8 (Supardan and colleagues, 2019)."], "quench_ps": 13.8, "partly_crystallised": false, "density_g_cm3": 3.428, "optical_permittivity_zz": 2.917, "gap_ev": {"r2scan": 4.329, "hse06": 5.391, "dielectric_dependent_pbe0": 7.05, "dielectric_dependent_pbe0_with_vibrations": 6.714}, "cations": {"Al": {"anions_around": 4.605, "median_bond_angstrom": 1.816}, "Y": {"anions_around": 7.6, "median_bond_angstrom": 2.314}}, "largest_force_left_ev_angstrom": 0.04, "structure_from_learned_potential": {"lattice_angstrom": [[11.036, 0.0, 0.0], [0.0, 11.036, 0.0], [0.0, 0.0, 11.036]], "sites_fractional": [["O", 0.4859, 0.2134, 0.729], ["Al", 0.8724, 0.7956, 0.2902], ["Al", 0.3398, 0.305, 0.1966], ["Al", 0.9928, 0.8776, 0.8303], ["Al", 0.4501, 0.5048, 0.7623], ["O", 0.3204, 0.8162, 0.8283], ["O", 0.841, 0.4791, 0.0111], ["O", 0.8318, 0.1439, 0.5879], ["O", 0.5889, 0.0212, 0.1998], ["Al", 0.7466, 0.0194, 0.13], ["O", 0.4388, 0.8702, 0.3435], ["Al", 0.0466, 0.7257, 0.0674], ["O", 0.8683, 0.3303, 0.7118], ["O", 0.8127, 0.3812, 0.232], ["Al", 0.6858, 0.1883, 0.9525], ["Al", 0.9616, 0.1077, 0.4286], ["O", 0.6369, 0.61, 0.9073], ["Al", 0.0838, 0.9297, 0.2897], ["O", 0.6624, 0.5169, 0.4567], ["Al", 0.5166, 0.4916, 0.5162], ["O", 0.7061, 0.0126, 0.9765], ["O", 0.0833, 0.6702, 0.412], ["O", 0.6501, 0.7194, 0.5954], ["O", 0.5669, 0.4577, 0.6661], ["O", 0.1092, 0.4163, 0.6399], ["O", 0.0365, 0.3485, 0.0978], ["Al", 0.9389, 0.4737, 0.1551], ["O", 0.4872, 0.2787, 0.2632], ["Al", 0.1436, 0.1139, 0.612], ["O", 0.0078, 0.8166, 0.1918], ["O", 0.3, 0.6904, 0.2798], ["O", 0.6478, 0.8306, 0.8321], ["Al", 0.9655, 0.3747, 0.5891], ["O", 0.8861, 0.1179, 0.1437], ["O", 0.3595, 0.0969, 0.3957], ["O", 0.2785, 0.0142, 0.62], ["O", 0.8079, 0.1339, 0.3644], ["O", 0.4154, 0.8734, 0.0783], ["Al", 0.7719, 0.6152, 0.5515], ["Al", 0.4309, 0.2528, 0.874], ["O", 0.3061, 0.4261, 0.1012], ["O", 0.424, 0.3599, 0.4943], ["Al", 0.5995, 0.8884, 0.2885], ["Al", 0.5205, 0.1561, 0.1455], ["Al", 0.1513, 0.4521, 0.0234], ["Y", 0.6872, 0.5309, 0.2644], ["Al", 0.2416, 0.1067, 0.2718], ["Al", 0.2896, 0.7042, 0.9347], ["Al", 0.3017, 0.8201, 0.1806], ["O", 0.2561, 0.2313, 0.6014], ["O", 0.8506, 0.7099, 0.4412], ["O", 0.5788, 0.4748, 0.1012], ["O", 0.993, 0.5046, 0.8279], ["Al", 0.9542, 0.583, 0.3871], ["O", 0.8806, 0.9824, 0.7912], ["O", 0.119, 0.9556, 0.864], ["Al", 0.1566, 0.4727, 0.7816], ["Al", 0.6017, 0.8659, 0.5673], ["O", 0.5203, 0.1838, 0.9813], ["O", 0.037, 0.0273, 0.5461], ["O", 0.9202, 0.2317, 0.9149], ["O", 0.7244, 0.1445, 0.8007], ["Al", 0.7985, 0.2267, 0.2348], ["Al", 0.7183, 0.976, 0.8051], ["O", 0.1676, 0.3521, 0.8914], ["Al", 0.3562, 0.1368, 0.6848], ["Al", 0.1136, 0.3616, 0.3675], ["O", 0.0201, 0.2706, 0.4696], ["O", 0.5967, 0.1818, 0.4937], ["O", 0.2192, 0.9589, 0.1928], ["O", 0.0605, 0.5699, 0.089], ["Y", 0.5742, 0.7814, 0.0132], ["O", 0.2018, 0.7753, 0.0498], ["Al", 0.992, 0.1999, 0.057], ["O", 0.702, 0.347, 0.8902], ["Al", 0.8802, 0.3852, 0.8711], ["Al", 0.9285, 0.6484, 0.805], ["O", 0.9534, 0.7523, 0.9355], ["Y", 0.6679, 0.279, 0.6648], ["Y", 0.2628, 0.9831, 0.9801], ["O", 0.2239, 0.2734, 0.2949], ["O", 0.4252, 0.6063, 0.4547], ["Al", 0.141, 0.197, 0.8691], ["O", 0.58, 0.7173, 0.2501], ["Al", 0.3401, 0.9448, 0.4678], ["Al", 0.8917, 0.1464, 0.7469], ["O", 0.863, 0.6206, 0.2391], ["Al", 0.2663, 0.3883, 0.5713], ["O", 0.6652, 0.9845, 0.6473], ["Al", 0.3598, 0.7663, 0.6802], ["O", 0.2129, 0.5699, 0.9013], ["O", 0.0173, 0.4625, 0.3016], ["O", 0.4447, 0.4124, 0.8956], ["O", 0.6595, 0.9293, 0.4306], ["Al", 0.4352, 0.4958, 0.0341], ["O", 0.0586, 0.1675, 0.7364], ["O", 0.8951, 0.5015, 0.5195], ["Al", 0.685, 0.4786, 0.9786], ["O", 0.1974, 0.8959, 0.4101], ["O", 0.081, 0.0929, 0.3104], ["O", 0.7531, 0.871, 0.2023], ["O", 0.3012, 0.1531, 0.8428], ["Al", 0.2374, 0.6302, 0.4361], ["O", 0.2169, 0.4661, 0.4392], ["O", 0.3495, 0.1521, 0.1416], ["Al", 0.7163, 0.0712, 0.4985], ["O", 0.1284, 0.1366, 0.0156], ["O", 0.9437, 0.9163, 0.3772], ["Al", 0.4645, 0.2238, 0.4171], ["O", 0.2452, 0.7144, 0.5801], ["O", 0.4422, 0.8651, 0.5784], ["O", 0.6844, 0.2024, 0.1223], ["Al", 0.6429, 0.6842, 0.7596], ["O", 0.4714, 0.6603, 0.7408], ["Y", 0.0527, 0.8229, 0.5354], ["Al", 0.4465, 0.7098, 0.3393], ["O", 0.7929, 0.6164, 0.7234], ["O", 0.4181, 0.648, 0.0109], ["O", 0.9972, 0.7622, 0.7157], ["O", 0.3103, 0.4695, 0.7012]]}, "structure_after_r2scan": {"lattice_angstrom": [[11.144, -0.263, -0.232], [-0.263, 10.749, 0.044], [-0.232, 0.044, 11.16]], "sites_fractional": [["O", 0.4679, 0.2122, 0.7276], ["Al", 0.8822, 0.7851, 0.2868], ["Al", 0.3465, 0.3056, 0.1958], ["Al", 0.9925, 0.8942, 0.8254], ["Al", 0.426, 0.5113, 0.7652], ["O", 0.3409, 0.8297, 0.8393], ["O", 0.8382, 0.4908, 0.0153], ["O", 0.8371, 0.1941, 0.5946], ["O", 0.6101, 0.0224, 0.199], ["Al", 0.7439, 0.9888, 0.114], ["O", 0.4521, 0.8911, 0.3306], ["Al", 0.0451, 0.7245, 0.0574], ["O", 0.8369, 0.3512, 0.7313], ["O", 0.816, 0.3769, 0.2381], ["Al", 0.679, 0.2185, 0.9549], ["Al", 0.9823, 0.0825, 0.4014], ["O", 0.6398, 0.6311, 0.8991], ["Al", 0.1018, 0.912, 0.2834], ["O", 0.6624, 0.491, 0.4662], ["Al", 0.523, 0.4991, 0.5279], ["O", 0.6864, 0.957, 0.9677], ["O", 0.0886, 0.6723, 0.4241], ["O", 0.6475, 0.7013, 0.5761], ["O", 0.5585, 0.4796, 0.6842], ["O", 0.073, 0.3707, 0.6435], ["O", 0.0317, 0.3425, 0.1041], ["Al", 0.9408, 0.4727, 0.1598], ["O", 0.4964, 0.2874, 0.2612], ["Al", 0.0836, 0.1922, 0.6003], ["O", 0.0119, 0.8101, 0.1845], ["O", 0.3155, 0.7025, 0.3102], ["O", 0.6287, 0.8355, 0.7625], ["Al", 0.9189, 0.3559, 0.5947], ["O", 0.8695, 0.1047, 0.1363], ["O", 0.3715, 0.1056, 0.3996], ["O", 0.3358, 0.972, 0.6311], ["O", 0.8268, 0.1276, 0.3657], ["O", 0.4224, 0.8783, 0.081], ["Al", 0.7751, 0.6079, 0.545], ["Al", 0.4243, 0.2503, 0.8729], ["O", 0.3064, 0.4243, 0.0983], ["O", 0.4371, 0.352, 0.5053], ["Al", 0.6199, 0.8832, 0.2953], ["Al", 0.5276, 0.1533, 0.1422], ["Al", 0.1472, 0.443, 0.0199], ["Y", 0.6888, 0.5306, 0.2742], ["Al", 0.2509, 0.1026, 0.276], ["Al", 0.2764, 0.7017, 0.9262], ["Al", 0.3483, 0.8347, 0.2127], ["O", 0.2443, 0.2119, 0.6014], ["O", 0.8488, 0.6989, 0.4321], ["O", 0.5805, 0.4936, 0.1], ["O", 0.99, 0.5095, 0.8264], ["Al", 0.9601, 0.577, 0.3915], ["O", 0.8729, 0.9947, 0.8071], ["O", 0.1261, 0.9794, 0.8435], ["Al", 0.139, 0.4466, 0.7771], ["Al", 0.6267, 0.8655, 0.5789], ["O", 0.5161, 0.1775, 0.9778], ["O", 0.0401, 0.0413, 0.5481], ["O", 0.8876, 0.2401, 0.929], ["O", 0.7053, 0.1464, 0.8152], ["Al", 0.796, 0.2165, 0.2322], ["Al", 0.7136, 0.9771, 0.8021], ["O", 0.1491, 0.3319, 0.8958], ["Al", 0.336, 0.1177, 0.6928], ["Al", 0.12, 0.3572, 0.3633], ["O", 0.0325, 0.2516, 0.4515], ["O", 0.6149, 0.1925, 0.4848], ["O", 0.2358, 0.9467, 0.1975], ["O", 0.064, 0.5661, 0.0825], ["Y", 0.5315, 0.8005, 0.9409], ["O", 0.1882, 0.7825, 0.0201], ["Al", 0.9818, 0.1928, 0.0572], ["O", 0.6831, 0.3691, 0.891], ["Al", 0.8688, 0.4023, 0.881], ["Al", 0.9302, 0.6561, 0.7966], ["O", 0.9523, 0.7604, 0.9262], ["Y", 0.6468, 0.2835, 0.6695], ["Y", 0.2622, 0.9775, 0.9957], ["O", 0.2347, 0.2754, 0.2949], ["O", 0.4144, 0.5965, 0.4805], ["Al", 0.1318, 0.1602, 0.869], ["O", 0.587, 0.7118, 0.3092], ["Al", 0.3622, 0.9516, 0.4663], ["Al", 0.8723, 0.1663, 0.7695], ["O", 0.8714, 0.614, 0.2378], ["Al", 0.2894, 0.3683, 0.5643], ["O", 0.6903, 0.0081, 0.6376], ["Al", 0.3657, 0.798, 0.6781], ["O", 0.2098, 0.5574, 0.8874], ["O", 0.0272, 0.4645, 0.3034], ["O", 0.4355, 0.4138, 0.8962], ["O", 0.6772, 0.9329, 0.4374], ["Al", 0.4338, 0.4994, 0.0331], ["O", 0.0294, 0.1726, 0.7478], ["O", 0.8906, 0.492, 0.5152], ["Al", 0.6828, 0.5025, 0.9813], ["O", 0.2141, 0.9103, 0.4128], ["O", 0.091, 0.0813, 0.2869], ["O", 0.7592, 0.8574, 0.2098], ["O", 0.2939, 0.1473, 0.8475], ["Al", 0.2423, 0.6292, 0.4499], ["O", 0.2158, 0.4576, 0.4553], ["O", 0.3551, 0.1485, 0.1446], ["Al", 0.7348, 0.087, 0.4968], ["O", 0.1079, 0.118, 0.0202], ["O", 0.9666, 0.9064, 0.3738], ["Al", 0.482, 0.2298, 0.4126], ["O", 0.2482, 0.7236, 0.5899], ["O", 0.4656, 0.8357, 0.5408], ["O", 0.6809, 0.2196, 0.1142], ["Al", 0.6359, 0.6624, 0.7384], ["O", 0.4585, 0.6706, 0.7443], ["Y", 0.0806, 0.8382, 0.5446], ["Al", 0.4601, 0.7287, 0.3975], ["O", 0.7935, 0.617, 0.7151], ["O", 0.4062, 0.6496, 0.0019], ["O", 0.9949, 0.7789, 0.7108], ["O", 0.2924, 0.449, 0.6992]]}, "run_times": ["r²SCAN and HSE06 on the channel's crystal in our DFT code (4 atoms): 11 s on 16 vCPUs (Intel Xeon).", "melt and quench of the insulator on the channel with PET-MAD, 10 runs (302 atoms): 955 to 2,778 s each on 16 vCPUs (AMD EPYC, Intel Xeon).", "r²SCAN relaxation of the stack in our DFT code, 10 runs (392 atoms): 277 to 527 s each on 16 vCPUs (AMD EPYC, Intel Xeon).", "melt, quench and vibrations of the glass with PET-MAD, on its energy's gradient, 6 runs (120 atoms): 4,502 to 6,477 s each on 4 vCPUs (AMD EPYC).", "r²SCAN relaxation of the glass in our DFT code, 6 runs (120 atoms): 83 to 500 s each on 16 vCPUs (AMD EPYC, Intel Xeon).", "levels of the glass in our DFT code, once with HSE06 and twice with dielectric-dependent PBE0, 6 runs (120 atoms): 126 to 377 s each on 16 vCPUs (AMD EPYC, Intel Xeon)."]}